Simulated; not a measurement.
{"formula": "Rb2MnCr2Se6", "space_group": "C2/m", "property": "relaxed structure and formation energy", "method": {"name": "r²SCAN+rVV10", "program": "dft"}, "notes": ["A learned potential took the relaxation's first steps, and DFT finished it. No distortion of lower symmetry was looked for, except any that an order of spins or orbitals brings, so the crystal may be unstable against one.", "The hull is built from a list of measured and predicted phases of these elements, in the same method. Most of those were relaxed by a learned potential and then loosely by DFT, which in a few left the potential's cell as it was.", "In our tests the cohesive energies of 22 transition metals missed by 0.4 eV per atom on average, and a compound carries its elements' errors in proportion.", "A label such as Se1 counts that element's sites, in the structure's order.", "Our list of phases has no other structure of this formula, so none was compared.", "Without a U, the gap in r²SCAN+rVV10 of a compound with moments on an open d shell can be several times too narrow.", "r²SCAN+rVV10 can choose the wrong magnetic order, or give one to a crystal that really has none."], "caution": "Some of these results are doubtful; see the notes after them.", "structure": {"cell": {"a": 6.423, "b": 11.119, "c": 8.195, "beta": 105.41}, "sites": [["Rb", "4g", 0, 0.168, 0], ["Mn", "2c", 0, 0, 0.5], ["Cr", "4h", 0, 0.3324, 0.5], ["Se", "4i", 0.2739, 0, 0.3283], ["Se", "8j", 0.2243, 0.1631, 0.6717]], "relaxed_in": "r²SCAN+rVV10", "before_relaxation": {"source": "a calculated one from the Alexandria database", "space_group": "C2/m", "cell": {"a": 6.5, "b": 11.249, "c": 8.291, "beta": 105.34}, "sites": [["Rb", "4g", 0, 0.1678, 0], ["Mn", "2c", 0, 0, 0.5], ["Cr", "4h", 0, 0.3324, 0.5], ["Se", "4i", 0.2747, 0, 0.3317], ["Se", "8j", 0.2227, 0.1636, 0.668]]}}, "values": {"formation_energy_eV_per_atom": -1.016, "energy_above_hull_meV_per_atom": 6, "cohesive_energy_eV_per_atom": 3.64, "band_gap_eV": 0.47, "gap_is_direct": false, "least_direct_gap_eV": 0.6, "density_g_per_cm3": 4.73, "volume_Å3_per_atom": 25.65, "magnetic_order": "ferromagnetic", "kind_of_order_is_decided_in_this_method": false, "net_moment_μB_per_formula_unit": 9.0, "dimensions_of_bonding": 3, "is_polar": false, "nearest_neighbours_Å": {"Mn–Se": 2.5, "Cr–Se": 2.54, "Rb–Se": 3.36}, "neighbours": {"Rb": "6 Se (2 at 3.36 and 4 at 3.37 Å)", "Mn": "6 Se (4 at 2.50 and 2 at 2.53 Å) [MnSe₆ octahedron, angles 86 to 94°]", "Cr": "6 Se (2 at 2.54 and 4 at 2.55 Å) [CrSe₆ octahedron, angles 85 to 95°]", "Se1": "1 Mn at 2.53 Å, 2 Cr at 2.55 Å and 2 Rb at 3.36 Å", "Se2": "1 Mn at 2.50 Å, 2 Cr at 2.54 and 2.55 Å and 2 Rb at 3.37 Å"}, "shortest_distances_of_other_pairs_Å": {"Rb–Rb": 3.69, "Mn–Cr": 3.7, "Cr–Cr": 3.7}, "lowest_mixture_of_other_formulas": [{"formula": "RbCr3Se5", "space_group": "C2/m", "share_of_atoms": 0.545, "formation_energy_eV_per_atom": -1.002, "structure_is_by_analogy": true}, {"formula": "Rb2Mn3Se4", "space_group": "Ibam", "share_of_atoms": 0.273, "formation_energy_eV_per_atom": -1.199, "structure_is_from": "the Materials Project"}, {"formula": "Rb2Se5", "space_group": "P2_12_12_1", "share_of_atoms": 0.106, "formation_energy_eV_per_atom": -0.71, "structure_is_from": "the Materials Project"}, {"formula": "Rb2Se3", "space_group": "Cmc2_1", "share_of_atoms": 0.076, "formation_energy_eV_per_atom": -0.967, "structure_is_from": "the Materials Project"}], "energy_above_that_mixture_meV_per_atom": 6}, "notes_on_the_results": {"notes": ["Through its 6 Se, Mn shares edges with 6 Cr. Through its 6 Se, Cr shares edges with 3 Mn and 3 Cr. That count leaves out Rb.", "The formation energy is relative to bcc Rb, antiferromagnetic δ-Mn (lower in r²SCAN+rVV10 than its usual form), antiferromagnetic bcc Cr and trigonal Se.", "The magnetic order is undecided, since the lowest states are too close to rank with confidence.", "The gap depends on the order: in r²SCAN+rVV10 and on the same k-points, another state, with opposed spins and no net moment, has a gap that is 0.11 eV wider.", "The band gap is indirect, from Γ to a point near k = (0.23, 0.67, 0.2). Both edges of the gap belong to the majority spin. The least direct gap within one spin lies at the zone-boundary point k = (0, 0, 0.5). Here k is in the reciprocal axes of the conventional cell."], "on_the_method": {"known_error": "On compounds with a large volume per atom in our tests, it missed measured formation enthalpies by 0.06 eV per atom and volumes by 1.7% on average. Its competing phases and elements may have used any of our builds. Put on one zero, their energies agreed within 0.13 meV per atom in nine of ten, but about one magnetic run in fifty ended in another state."}}, "run_times": {"relaxation_and_ground_state": ["The learned potential PET-OMat, first guess at the structure, which DFT may not use (11 atoms): 7 s on 4 vCPUs (Intel Xeon).", "r²SCAN+rVV10 single point, 5 runs (11 atoms, spin-polarised): from 8 s (45 k-points, light settings) to 25 s (48 k-points, light settings) on 4 vCPUs, summing to 83 s.", "r²SCAN+rVV10 single point, 15 runs (spin-polarised): from 7 s (11 atoms, 60 k-points, light settings) to 21 s (22 atoms, 96 k-points) on 16 vCPUs, summing to 3.1 min.", "r²SCAN+rVV10 relaxation (11 atoms, 63 k-points, spin-polarised, 4 steps): 9 s on 16 vCPUs (AMD EPYC).", "r²SCAN+rVV10 single point with band energies, 3 runs (11 atoms, 192 k-points, spin-polarised): from 19 s (bands at 146 k-points) to 52 s (bands at 36 k-points) on 16 vCPUs, summing to 1.9 min.", "Together these used 88 vCPU-minutes."]}}